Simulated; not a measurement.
{"formula": "Rb3Mg2PaSe6", "space_group": "C2/m", "property": "Bader charges", "method": {"name": "r²SCAN+rVV10, with Bader's analysis of the density", "program": "our DFT code", "known_error": "In our tests on over 100 crystals, our DFT code's and VASP's mean charges of an element differed by 0.01 e in the median, and by about 0.3 e at most, in perchlorates, where our DFT code's match a calculation with all the electrons."}, "notes": ["A Bader charge is not an oxidation state: in a salt it's usually smaller, and in an alloy it also counts how the atoms share the space.", "Our own script averages the atoms' charges, and gives any maximum of the density on a bond between two like atoms of a non-metal or metalloid to those atoms.", "The values leave out spin–orbit coupling.", "The remaining notes are on the crystal's structure and ground state.", "Few compounds of Pa have been made, so a missing competing phase is likelier than usual.", "The gap in r²SCAN+rVV10 is typically 20 to 30% too narrow, by our tests.", "With spin–orbit coupling a gap in r²SCAN+rVV10 is usually too narrow, so it needn't be nearer the real one than the gap without."], "values": {"mean_charges_e": {"Rb": 0.78, "Mg": 1.69, "Pa": 2.22, "Se": -1.32}, "mean_basin_volumes_Å3": {"Rb": 27.6, "Mg": 6.4, "Pa": 19.9, "Se": 37.5}}, "structure": {"cell": {"a": 7.054, "b": 12.225, "c": 8.234, "beta": 106.54}, "sites": [["Rb", "2a", 0, 0, 0], ["Rb", "4g", 0, 0.3309, 0], ["Mg", "4h", 0, 0.1663, 0.5], ["Pa", "2d", 0, 0.5, 0.5], ["Se", "4i", 0.2316, 0, 0.6921], ["Se", "8j", 0.2301, 0.3337, 0.6908]], "relaxed_in": "r²SCAN+rVV10", "starting_structure": "a calculated one from the Alexandria database"}, "ground_state": {"method": "r²SCAN+rVV10", "program": "our DFT code", "energy_above_hull_meV_per_atom": 5, "magnetic_order": "none"}, "run_times": {"this_property": ["Our DFT code, r²SCAN+rVV10 single point with Bader charges (12 atoms, 108 k-points): 13 s on 16 vCPUs (Intel Xeon)."]}}